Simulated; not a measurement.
{"formula": "NiCoO3", "space_group": "P-1", "property": "magnetic ground state among collinear orders", "method": {"name": "r²SCAN+U (U = 2.4 eV on Ni and 2.3 eV on Co)", "program": "dft", "known_error": "On oxides and halides with a U in our tests, it told rightly whether a magnet has a net moment or is an antiferromagnet in 158 of 184, missed measured ordered moments by 0.3 μB on average, and gave an order to 10 of 11 that really have none. Its competing phases and elements may have used any of our builds. Put on one zero, their energies agreed within 0.13 meV per atom in nine of ten, but about one magnetic run in fifty ended in another state."}, "notes": ["The moments are spins alone, and a site's is that within a sphere whose radius is about 0.4 of its atom's shortest bond.", "A label such as O3 counts that element's sites, in the structure's order.", "In our tests on oxides, the gap in r²SCAN with a U missed measured ones by 0.5 eV on average, and was about as often too wide as too narrow."], "caution": "Some of these results are doubtful; see the notes after them.", "values": {"magnetic_order": "antiferromagnetic", "kind_of_order_is_decided_in_this_method": true, "net_moment_μB_per_formula_unit": 0.0, "site_moments_μB": {"Ni": [1.61, -1.61], "Co": [0.88, -0.88], "O3": [0.06, -0.06]}, "list_of_orders": [{"order": "parallel spins (1.3 μB on Co)", "energy_meV_per_magnetic_atom": 0}, {"order": "spins opposed in all of the Co–Ni pairs at 2.64 Å, none of the Co–Co pairs at 2.83 Å, all of the Ni–Ni pairs at 2.88 Å and all of the Co–Ni pairs at 3.70 Å (1.1 μB on Co)", "energy_meV_per_magnetic_atom": 7.2}, {"order": "spins opposed in all of the Co–Ni pairs at 2.64 Å, 2/3 of the Co–Co pairs at 2.83 Å, 1/3 of the Ni–Ni pairs at 2.88 Å and 1/3 of the Co–Ni pairs at 3.70 Å", "energy_meV_per_magnetic_atom": 14.0}, {"order": "the ground state's order (spins opposed in all of the Co–Ni pairs at 2.64 Å, 1/3 of the Co–Co pairs at 2.83 Å, 1/3 of the Ni–Ni pairs at 2.88 Å and 2/3 of the Co–Ni pairs at 3.70 Å)", "energy_meV_per_magnetic_atom": 16.0}, {"order": "Co opposed to Ni (spins opposed in all of the Co–Ni pairs at 2.64 Å, none of the Co–Co pairs at 2.83 Å, none of the Ni–Ni pairs at 2.88 Å and all of the Co–Ni pairs at 3.70 Å)", "energy_meV_per_magnetic_atom": 26}]}, "structure": {"cell": {"a": 4.829, "b": 4.831, "c": 5.248, "alpha": 116.44, "beta": 90.66, "gamma": 119.27}, "sites": [["Ni", "2i", 0.146, 0.289, 0.4348], ["Co", "2i", 0.3372, 0.6858, 0.0261], ["O", "2i", 0.0612, 0.787, 0.2265], ["O", "2i", 0.276, 0.8208, 0.7633], ["O", "2i", 0.45, 0.5082, 0.2339]], "relaxed_in": "r²SCAN+U (U = 2.4 eV on Ni and 2.3 eV on Co)", "starting_structure": "a calculated one from the Materials Project"}, "ground_state": {"method": "r²SCAN+U", "program": "dft", "energy_above_hull_meV_per_atom": 67}, "notes_on_the_results": {"notes": ["By their coarse meshes of k-points, the list's energies can be several meV off.", "The crystal's relaxation began in space group P1 with 10 atoms in the primitive cell, and ended within 0.03 Å of the higher symmetry of space group P-1.", "Spins are opposed in all of the Co–Ni pairs at 2.66 Å and in none of the Co–Co pairs at 2.78 Å.", "This is the lowest state found from 22 collinear starts. The list's distances and energies, per Ni or Co atom, are from rougher runs with fewer k-points, on the structure relaxed from parallel spins. With the two compared states relaxed and with the full k-points, this state lies 15.6 meV per Ni or Co atom below parallel spins. The list leaves out further states, from +15.4 up.", "This order ends lower than in the list, after a relaxation that strains the crystal by up to 1.7% and shifts atoms by up to 0.04 Å.", "The electrons with a U may settle in several states, and this is the lowest that a search found in this cell. A run that starts from free atoms' orbitals, with high parallel spins, ends instead in a metal with moments of 2.7 μB. That lies 168 meV per atom above the lowest state that a search of the orbitals finds, with both on a starting guess that a learned potential had relaxed and DFT hadn't."]}}